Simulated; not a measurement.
{"material": "amorphous Ti₀.₇Sc₀.₃O₁.₈₅ on GaN", "family": "amorphous insulators on GaN and silicon carbide", "design": {"channel": "GaN", "host": "Ti", "guest": "Sc", "share": 0.3, "nitrogen": 0}, "what": "band alignment of amorphous Ti₀.₇Sc₀.₃O₁.₈₅ on GaN(0001)", "method": "The line-up is the mean of 10 stacks in r²SCAN, and the insulator's edges are the median of 6 vibrating cells in dielectric-dependent PBE0. All were quenched with the learned potential PET-MAD. The channel's edges are HSE06's, with spin–orbit coupling. The code is our DFT code, but for the channel's lattice and spin–orbit shift and the permittivity, which are VASP's. The interfaces are abrupt, with no interlayer. A stack has a gap if r²SCAN gives it over 0.3 eV at its one k-point. The others are averaged in, and the barriers are unsound if they are the majority. VASP is version 6.6.1, in our patched build r9 for the channel, and our patched build r10 for the permittivity. Stacks and cells of the glass are tested by their structures, with limits of our own, and those that fail are left out of the means. A stack fails if no chain of bonds leads through its insulator, if it holds a molecule of N₂, or if it partly crystallised. A cell of the glass fails for either of the last two reasons, and also counts as partly crystallised if neighbouring cations' bond-order vectors q₆ overlap by over 0.5 on average. One with a bond between two anions is also run in r²SCAN on 2×2×2 k-points, and fails unless it has a gap of at least 0.5 eV there. Any that fail several tests are counted under only one. The method's own check against measurements was made without these tests. In 1 of the 6 cells of the glass that count, the relaxation stopped with a force of over 0.1 eV/Å left. The largest is 0.20 eV/Å. In 5 of the 6 cells of the glass that count, the conduction edge passes over a different number of empty levels in the snapshot than at rest, so its shift with the vibrations is partly a change of level. PET-MAD gives forces in two ways, as the gradient of its energy and by a quicker direct prediction, which needn't agree with it. The glass alone was quenched with the gradient. The stacks, and the glasses in the method's own check against measurements, were quenched with the direct forces. On average, the middles of the stacks' films are 87% as dense as the glass. The optical permittivity is from r²SCAN in VASP.", "check_against_measurements": {"summary": "Barriers for holes were compared with 18 photoemission values from three groups, mostly of simple oxides on GaN. A change of insulator within one group's values was 0.63 eV off, against 1.03 eV for predicting no change, but among the metal oxides alone it was hardly better than predicting no change. Barriers for electrons failed the same check (1.6 eV off, no better than no change), and oxynitrides, the interface's own dipole and the other properties are unchecked.", "properties": {"barrier for holes": {"bar": "missed, with an error in a change of 0.63 eV, where 0.5 was allowed and predicting no change gives 1.03", "least_change_taken_as_resolved": "0.65 eV"}}, "failed": {"barrier for electrons": "an error in a change of 1.63 eV, against a bar of 0.50 and 1.60 for predicting no change"}}, "known_limit": "Against 12 measured cases on GaN and SiC, ten of this method's conduction edges were within about 0.8 eV, as often high as low. MgO's was about 3 eV too low, and that of an oxide of Al and Ti 1.5 eV too high. So a change in the barrier for electrons between insulators was no better than predicting none.", "caveats": ["By our own rule, a cell is partly crystallised if its cations' strongest Bragg peak is over half a perfect crystal's. Glassy ones have 0.15 to 0.4 of it, and some lie between.", "The hybrid's gaps of these glasses can miss those of real films by about 2 eV either way. Silica's is 9.9 eV against a measured 8.9 (Afanas'ev and Stesmans, 2000), and MgO's barriers on GaN are 2.3 eV for holes and 0.1 for electrons, against a measured 1.2 and 2.8 (Supardan and colleagues, 2019)."], "against_photoemission": "This very pair wasn't compared. In the check's TiO₂ on GaN, the insulator's conduction edge over the channel's valence edge is 0.53 eV above one group's measured value, and the barrier for holes is 0.34 eV above one group's measured value. This design may miss by another amount.", "percent_of_stacks_with_a_gap": 100.0, "channel_gap_ev": 3.154, "values": {"electron_barrier_ev": 0.798, "hole_barrier_ev": 0.982, "insulator_gap_ev": 4.934, "density_g_cm3": 3.511, "optical_permittivity": 4.641}, "standard_errors_of_sampling": {"electron_barrier_ev": 0.071, "hole_barrier_ev": 0.077, "insulator_gap_ev": 0.082, "density_g_cm3": 0.042, "optical_permittivity": 0.064}, "tests_of_the_structures": {"stacks": {"calculated": 10, "passed": 10}, "cells_of_the_glass": {"calculated": 6, "passed": 6}}, "definitions": "The barrier for holes is the channel's valence edge less the insulator's, and that for electrons is the insulator's conduction edge less the channel's. By our own rule, the glass's valence edge passes over one filled level for every 20 anions, which in oxides usually puts it 0.2 to 0.7 eV under the highest, and with nitrogen can put it further. Its conduction edge passes over up to as many empty levels that are spread over fewer than ten atoms.", "run_times": ["r²SCAN and HSE06 on the channel's crystal in our DFT code (4 atoms): 11 s on 16 vCPUs (Intel Xeon).", "melt and quench of the insulator on the channel with PET-MAD, 10 runs (291 atoms): 641 to 2,564 s each on 16 vCPUs (AMD EPYC, Intel Xeon).", "r²SCAN relaxation of the stack in our DFT code, 10 runs (381 atoms): 397 to 714 s each on 16 vCPUs (AMD EPYC, Intel Xeon).", "melt, quench and vibrations of the glass with PET-MAD, on its energy's gradient, 6 runs (114 atoms): 3,923 to 4,163 s each on 4 vCPUs (AMD EPYC).", "r²SCAN relaxation of the glass in our DFT code, 6 runs (114 atoms): 209 to 2,158 s each on 16 vCPUs (AMD EPYC, Intel Xeon).", "levels of the glass in our DFT code, once with HSE06 and twice with dielectric-dependent PBE0, 6 runs (114 atoms): 312 to 737 s each on 16 vCPUs (AMD EPYC, Intel Xeon)."]}